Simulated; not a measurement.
{"formula": "CaS", "space_group": "Fm-3m", "property": "the optical frequencies, with the atoms that move in each", "method": {"name": "lattice dynamics at Γ, starting from the crystal as relaxed in LAK", "program": "VASP 6.6.1", "run_in": "LAK", "as_run": ["VASP calculated the vibrations at Γ from displacements in LAK, for the relaxed crystal."], "in_general": "The harmonic frequencies at the zone centre of the primitive cell are calculated in the ground state's own method and magnetic order, for a metal or an insulator. They leave out the longitudinal shift, anharmonicity and the rest of the zone, so they can't show that a crystal is stable. Against 15 or more crystals' measurements, r²SCAN's and HSE06's highest frequency was typically 2 or 3% off, more if soft. Our DFT code gives the force constants, or VASP the forces on displaced atoms, from which our own scripts take them. The scripts impose the crystal's symmetry and the acoustic sum rule, and find the modes."}, "notes": ["VASP calculated the vibrations at Γ from displacements in LAK, for the relaxed crystal."], "values": {"lowest_optical_vibration_at_Γ_in_cm⁻¹": 227, "highest_vibration_at_Γ_without_the_longitudinal_shift_in_cm⁻¹": 227}, "structure": {"cell": {"a": 5.719}, "sites": [["Ca", "4a", 0, 0, 0], ["S", "4b", 0.5, 0.5, 0.5]], "relaxed_in": "LAK", "starting_structure": "a measured one from the Crystallography Open Database"}, "notes_on_the_results": {"notes": ["Optical vibrations at Γ in cm⁻¹: 227 (×3). Its kinetic energy is 56% S and 44% Ca. In a polar crystal these are the transverse frequencies.", "Each element's frequency in cm⁻¹, if one of its atoms moved in every primitive cell, all in step, with the other atoms held, as a root mean square over sites and directions: Ca 151 and S 169. The root mean square of all the frequencies at Γ, with the three acoustic ones as zero, is 160 cm⁻¹."]}, "run_times": {"this_calculation": ["VASP, LAK forces in one displaced cell for Γ phonons, 2 runs (2 atoms, 6×6×6 k-mesh): 18 to 30 s each on 16 vCPUs."]}}